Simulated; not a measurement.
{"formula": "Sc2(SO4)3", "space_group": "R-3c", "property": "Seebeck coefficient against doping and temperature", "of": {"carriers": "electrons"}, "method": {"name": "Boltzmann equation at a constant relaxation time, on HSE06's bands with spin–orbit coupling, as our own script fitted them to its levels and r²SCAN's", "program": "The DFT code and BoltzTraP2 26.3.1", "known_error": "In our only tests with gaps over 1 eV in r²SCAN, on three oxides and TiCoSb, whose gaps reach 2.2 eV, it fell short of all 14 measured coefficients, typically by a third."}, "notes": ["BoltzTraP2 interpolated the bands from 16 k-points that symmetry leaves distinct, and misses further points near the edges by about 8 meV.", "Each mass is that of one parabolic band with as many electrons and the same conductivity or Seebeck coefficient.", "The values without an axis are for grains of all orientations side by side.", "While one sign of carrier conducts, the coefficient depends on how the relaxation time changes with energy, and not on its length. The second set of values has scattering in proportion to the density of states, which in doped crystals missed measurements by more, nearly always falling short, and sometimes had the wrong sign.", "Doping only moves the Fermi level in the static crystal's bands, which is crude at 10²¹ per cm³. Phonon drag and polarons are left out, and whether the crystal can be so doped or so heated isn't calculated.", "The remaining notes are on the crystal's structure and ground state.", "The gap in r²SCAN is typically 20 to 30% too narrow, by our tests."], "caution": "Some of these results are doubtful; see the notes after them.", "values": {"net_doping_per_cm3": [1e+18, 1e+19, 1e+20, 1e+21], "seebeck_coefficient_microvolt_per_K": {"300 K": [-728, -529, -331, -139], "600 K": [-821, -623, -425, -232], "900 K": [-867, -669, -471, -275]}, "seebeck_coefficient_with_scattering_by_density_of_states_microvolt_per_K": {"300 K": [-691, -492, -294, -100], "600 K": [-798, -600, -402, -213], "900 K": [-860, -662, -464, -271]}, "seebeck_coefficient_by_axis_microvolt_per_K": {"a": {"300 K": [-726, -528, -330, -138], "600 K": [-823, -625, -427, -235], "900 K": [-872, -674, -476, -280]}, "c": {"300 K": [-729, -531, -333, -140], "600 K": [-819, -621, -423, -229], "900 K": [-862, -663, -465, -269]}}, "conductivity_over_relaxation_time_1e18_per_ohm_m_s": {"300 K": [0.0027, 0.027, 0.26, 2.0], "600 K": [0.0013, 0.013, 0.13, 1.2], "900 K": [0.00097, 0.0097, 0.097, 0.92]}, "conductivity_over_relaxation_time_by_axis_1e18_per_ohm_m_s": {"a": {"300 K": [0.0022, 0.021, 0.21, 1.6], "600 K": [0.001, 0.01, 0.1, 0.93], "900 K": [0.00079, 0.0079, 0.078, 0.75]}, "c": {"300 K": [0.0038, 0.038, 0.37, 2.8], "600 K": [0.0018, 0.018, 0.18, 1.6], "900 K": [0.0013, 0.013, 0.13, 1.3]}}, "fermi_level_above_the_conduction_band_bottom_eV": {"300 K": [-0.18, -0.12, -0.06, 0.0], "600 K": [-0.42, -0.3, -0.18, -0.05], "900 K": [-0.66, -0.48, -0.31, -0.12]}, "conductivity_mass_in_electron_masses": {"300 K": [10, 10, 11, 14], "600 K": [22, 22, 22, 24], "900 K": [29, 29, 29, 31]}, "seebeck_mass_in_electron_masses": {"300 K": [6.1, 6.1, 6.1, 5.5], "600 K": [6.3, 6.3, 6.3, 6.3], "900 K": [6.0, 6.0, 6.0, 6.0]}, "highest_power_factor_over_relaxation_time_1e10_W_per_m_K2_s": {"300 K": 4.4, "600 K": 6.3, "900 K": 6.9}, "doping_at_that_power_factor_per_cm3": {"300 K": 5e+20, "600 K": 1e+21, "900 K": 1e+21}, "seebeck_coefficient_at_that_power_factor_microvolt_per_K": {"300 K": -198, "600 K": -232, "900 K": -275}, "gap_of_these_bands_eV": 6.55}, "structure": {"cell": {"a": 8.791, "c": 22.628}, "sites": [["Sc", "12c", 0, 0, 0.1438], ["S", "18e", 0.2865, 0, 0.25], ["O", "36f", 0.0284, 0.206, 0.9084], ["O", "36f", 0.0286, 0.2055, 0.1974]], "relaxed_in": "r²SCAN", "starting_structure": "a measured one from the Crystallography Open Database"}, "ground_state": {"method": "r²SCAN", "program": "dft", "energy_above_hull_meV_per_atom": 0, "magnetic_order": "none"}, "notes_on_the_results": {"notes": ["The electrons are so heavy that they may hop rather than move in bands, which the calculation assumes.", "The bands are r²SCAN's, corrected by a fit to HSE06's own levels at 18 k-points. Near the edges the fit misses a point that is left out of it by about 2 meV, on average.", "The bands have a gap of 6.55 eV, against a gap of 5.06 eV in r²SCAN with spin–orbit coupling.", "Within 0.3 eV of their bottom, the conduction bands have minima at a point near k = (0.2, 0.2, 0) (one valley), at Γ (one valley, 0.05 eV higher), at the zone-boundary point k = (0, 0.5, 1) (3 valleys, 0.12 eV higher), at a point near k = (0, 0, 0.8) (2 valleys, 0.14 eV higher) and further off at other points. Here k is in the reciprocal axes of the conventional cell. Valleys with a barrier of under 15 meV between them count as one.", "The highest power factor is sought among the dopings of 10¹⁷ to 10²¹ per cm³ that give the coefficient the carriers' own sign, and leave the Fermi level within 0.5 eV of the gap. At 600 and 900 K it is still rising at one of those limits."]}, "run_times": {"this_property": ["r²SCAN+SOC single point with band energies, 3 runs (34 atoms, 25 k-points): from 14 s (bands at 4 k-points) to 46 s (bands at 36 k-points) on 16 vCPUs (AMD EPYC), summing to 86 s.", "Gaussian-process model of a hybrid's correction to the bands, 2 runs: 1 s each on 4 vCPUs (AMD EPYC).", "HSE06+SOC single point with band energies, 2 runs (34 atoms, 2×2×2 k-mesh, bands at 7 k-points, light settings): 2.8 min each on 32 vCPUs (AMD EPYC).", "BoltzTraP2, band interpolation and Boltzmann transport (34 atoms, 30 bands, 16 irreducible k-points): 6 s on 4 vCPUs (AMD EPYC).", "BoltzTraP2, band interpolation and search for valleys (34 atoms, 30 bands, 16 irreducible k-points): 2 s on 4 vCPUs (AMD EPYC).", "Together these used 3.3 vCPU-hours."]}}